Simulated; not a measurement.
{"property": "capture of carriers at a defect's level", "host": "monoclinic HfO₂", "formula": "HfO2", "space_group": "P2_1/c", "defect": "an interstitial Au", "symbol": "Au_i", "level": "(+1/0)", "series": ["Capture at the levels of Au_i in monoclinic HfO₂", "Capture at the (+1/0) level of Au_i in monoclinic HfO₂, alone and with a neighbouring defect", "Capture at the (+1/0) level of interstitials in monoclinic HfO₂", "Capture at the (+1/0) level of interstitial Au, in several hosts"], "method": "Every value is calculated by DFT, and not measured, in our plane-wave PAW DFT code. Each is under its method's name: the screened hybrid HSE06; DD-r²SCAN, which is r²SCAN with a share of 1/ε∞ = 0.22 of unscreened exact exchange; the middle-range hybrid HISS; or plain r²SCAN, whose gap is too narrow. The cell has 144 sites, on r²SCAN's lattice, with one mean-value k-point and smooth cutoffs centred on 510 eV (HSE06 and HISS) and 540 eV (DD-r²SCAN and r²SCAN). Each charge's start came from a search of many sites, shapes and spins in r²SCAN and HSE06. HSE06 relaxed those starts. To find two states that a downhill path joins, one charge's structure is then given the other charge and relaxed. Each method relaxed both states at those spins, and followed each along the line through the minima, with closed shells kept unpolarised. Lower electronic states were searched for at both minima's structures, and not at the other points. The points take a looser SCF tolerance than the default, which moved a test's energy by under 0.2 meV. Where the carrier leaves its orbital on the defect, the difference of the two curves is extended as a straight line. Levels have Kumagai and Oba's correction (Phys. Rev. B 89, 195205), and count from that method's own band edges. The ions beyond the cell are added, as a second vibration that a point charge displaces, to the relaxation energies, Huang–Rhys factors, light, barriers and cross-sections. Cross-sections follow Alkauskas, Yan and Van de Walle (Phys. Rev. B 90, 075202), on each method's anharmonic curves. All take HSE06's electron–phonon coupling with the bands within 26 meV of the edge, uncorrected for the cell's charge, and a point charge's Sommerfeld factor at HSE06's harmonic mean mass. That analysis is by our own code. There is no spin–orbit coupling, dispersion term, vibrational entropy or narrowing of the gap by vibrations.", "lab_check": {"result": "This kind missed most of the marks that were set before it was compared with measurements. Only its levels passed. The figures are HSE06's, mostly for Si, Ge and GaN, and no gate oxide or silicon nitride was checked.", "levels": "Passed in HSE06 and DD-r²SCAN, and missed in the other two. 55 of 57 were found, and missed by 0.13 eV on average (10% of the gap), and by up to 0.67. DD-r²SCAN's missed by 0.13, HISS's by 0.18 and r²SCAN's by 0.28. Differences within a host missed by 0.14 eV, which is 90% of their mean size, though those over 0.2 eV had the right sign in 93% of pairs. The only three in oxides (Ga₂O₃ and ZnO) were all about 0.4 eV too shallow (34 to 71% of their depth). HSE06's gaps of GaN and AlN are 8% too narrow, and the other hybrids' 5 to 16% too wide. Oxides' gaps may be further off.", "relaxation_energies": "Missed. 20 were too large by 0.17 eV on average (53% of the measured mean), as an offset and not a factor, and the other hybrids' were larger still. In GaN about 0.07 eV of that comes from how the measured ones are defined. Changes within a host were good to 28%, and those over 0.1 eV had the right sign in 96% of pairs. Ten phonon energies were 37% too low, largely as they leave out the ions beyond the cell.", "light": "Missed. All 16 energies were too low, by 0.45 eV on average (17%; DD-r²SCAN's missed by 12% and HISS's by 11%) and by up to 1.3 in ZnO, though changes over 0.2 eV within a host all had the right sign. Ten widths in GaN were within 11% on average, but their order was unreliable.", "cross_sections": "Missed badly. 30 of 44 got a value. The 16 that release under three times their relaxation energy were off by a median factor of 10, and by up to 10⁵. The other 14 were off by a median factor of about 6,000, and by up to 10¹⁰ or more, nearly all too low, as were all 7 at attractive centres.", "barriers": "Missed. The cross-sections' own had a value for only 11, which missed by 0.02 eV on average, or as much as their size. Of the 16 classical barriers on the curves, 8 were under 0.1 eV, and the rest were 0.12 to 2.3 eV. So a high barrier or a small cross-section here doesn't show that the real capture is slow."}, "known_error": "A random sample, of 69 levels of 25 defects, was repeated in HSE06 in a cell about twice as large, at one k-point. In gaps over 2 eV the levels moved by 0.3% of the gap on average, the relaxation energies by 1.5% of their mean and the barriers by 5% of theirs. In narrower gaps those were 1.3%, 7% and 27%, the last mostly in a few cases. Cross-sections typically moved under twofold, but at worst by over 10⁵ (in Ge). By the later, fuller set of those repeats, about one in nine distances between the minima, and one in seven Huang–Rhys factors, moved by 10% or more. Searching 26 crossings in all coordinates changed their barriers by about 20% of their mean, and lowered 5 by over 0.1 eV. In a small cell, VASP's HSE06 repeated 172 sums of the two relaxation energies to 0.3% of their mean in the wider gaps, and to 0.5% in the narrower. In one more it ended in another electronic state, and was 55% higher. A barrier that rests on an extended curve is rough. Searching 47 defects again, with three times the random moves, found a state that was over 0.1 eV lower at 5 of their 154 stable charges (3%), all in oxides.", "definitions": "Q is the mass-weighted distance along the straight line from the higher charge's minimum (x = 0) to the lower's (x = 1). A charge's relaxation energy is its energy at the other's structure above its own minimum. Its phonon energy is from the cell's curvature along Q about that minimum, and its Huang–Rhys factor counts the phonons in its relaxation. A barrier on the curves is the least classical energy at which the two states meet, with the carrier at its band's edge. Tunnelling or a crossing off the line can make a real activation energy far lower, and a repulsive centre's field adds to it. Marcus's is (released − λ)²/4λ, for the mean relaxation energy λ, where the two are within twofold. A capture is inverted if it releases more than the final charge's relaxation energy. Light's energies are vertical ones, between the level and that band's edge. They're given where they lie in the gap and both charges keep the carrier on the defect, and don't show that it glows. A width is at half height, for a Gaussian. It takes one vibration along the line for all those in the cell, and so is narrower than they would give wherever soft and stiff ones both take part. A cross-section is for direct capture by many phonons alone, into one final structure, and is the coefficient over √(3kT/m), with the density-of-states mass. It leaves out capture through excited or hydrogen-like states, other vibrations, Auger capture and light, so a real one can be far larger. The carrier is taken to be in its band, though many oxides trap holes by themselves. A host's atom between the sites, with an empty site beside it, has sometimes just swung aside by about 1 Å, with its bonds whole. A small v is a vacancy.", "notes_with_values_in_HSE06_unless_they_name_another_method": ["In this host HSE06 traps a hole with no defect, about 0.11 eV from its band's edge. So a defect binds one only by as much as its level is deeper than that.", "Some of these results are doubtful; see the notes after them."], "band_gap_eV": {"HSE06": 5.72, "DD-r²SCAN": 6.58, "HISS": 6.58, "r²SCAN": 4.59}, "level_above_valence_band_eV": {"HSE06": 4.1, "DD-r²SCAN": 4.54, "HISS": 4.83, "r²SCAN": 3.19}, "distance_between_the_minima_u½Å": {"HSE06": 2.78, "DD-r²SCAN": 2.89, "HISS": 2.92, "r²SCAN": 2.88}, "longest_move_of_an_atom_Å": {"HSE06": 0.22, "DD-r²SCAN": 0.22, "HISS": 0.22, "r²SCAN": 0.22}, "part_of_each_relaxation_energy_from_ions_beyond_the_cell_eV": 0.28, "states": [{"charge": 1, "net_spin_μB": 0, "structure_in_HSE06": "One Au lies between the sites, with 6 O at 2.06 to 2.59 Å and 4 Hf at 2.66 to 2.84 Å.", "relaxation_energy_eV": {"HSE06": 1.16, "DD-r²SCAN": 1.21, "HISS": 1.26, "r²SCAN": 1.1}, "phonon_energy_meV": {"HSE06": 32, "DD-r²SCAN": 32, "HISS": 32, "r²SCAN": 30}, "Huang_Rhys_factor": {"HSE06": 31.0, "DD-r²SCAN": 32.0, "HISS": 34.0, "r²SCAN": 30.0}}, {"charge": 0, "net_spin_μB": 1, "structure_in_HSE06": "One Au lies between the sites, with 6 O at 2.17 to 2.71 Å and 4 Hf at 2.58 to 2.81 Å.", "relaxation_energy_eV": {"HSE06": 1.18, "DD-r²SCAN": 1.25, "HISS": 1.29, "r²SCAN": 1.13}, "phonon_energy_meV": {"HSE06": 31, "DD-r²SCAN": 31, "HISS": 31, "r²SCAN": 29}, "Huang_Rhys_factor": {"HSE06": 33.0, "DD-r²SCAN": 35.0, "HISS": 36.0, "r²SCAN": 33.0}}], "electron_capture": {"reaction": "Au_i(+1) + e⁻ → Au_i(0)", "centre": "attractive", "energy_released_eV": {"HSE06": 1.62, "DD-r²SCAN": 2.04, "HISS": 1.75, "r²SCAN": 1.39}, "barrier_rests_on_an_extended_curve_in": "HSE06, DD-r²SCAN, HISS and r²SCAN", "barrier_on_the_curves_eV": {"HSE06": 0.05, "HISS": 0.04, "r²SCAN": 0.02}, "Marcus's_barrier_eV": {"HSE06": 0.04, "DD-r²SCAN": 0.13, "HISS": 0.04, "r²SCAN": 0.02}, "emitted_light_eV": {"HSE06": 0.44, "DD-r²SCAN": 0.79, "HISS": 0.45, "r²SCAN": 0.26}, "its_width_at_0_K_eV": {"DD-r²SCAN": 0.54}, "absorbed_light_that_frees_the_carrier_eV": {"HSE06": 2.79, "DD-r²SCAN": 3.26, "HISS": 3.01, "r²SCAN": 2.49}, "doubts_on_the_cross_section": "A value over 2.7e-14 cm² passes what s-wave scattering allows at 300 K, so it only shows that the capture is very fast.", "direct_multiphonon_cross_section_at_300_K_cm²": {"HSE06": 1.3e-13, "DD-r²SCAN": 1.4e-14, "HISS": 1.4e-13, "r²SCAN": 3e-13}, "its_range_among_the_hybrids_in_decades": 1.0, "in_HSE06": {"coupling_eV_per_u½Å": 0.044, "coupling_taken_at": "Au_i(0)", "Sommerfeld_factor_at_300_K": 10.0, "coefficient_at_300_K_cm³_per_s": 1.2e-06, "cross_section_cm²": {"150 K": 2e-13, "450 K": 1.1e-13}, "its_activation_energy_near_300_K_eV": -0.01}}, "hole_capture": {"reaction": "Au_i(0) + h⁺ → Au_i(+1)", "centre": "neutral", "energy_released_eV": {"HSE06": 4.1, "DD-r²SCAN": 4.54, "HISS": 4.83, "r²SCAN": 3.19}, "barrier_on_the_curves_eV": {"DD-r²SCAN": "over 2.5", "HISS": "over 2.5"}, "Marcus's_barrier_eV": {"HSE06": 1.82, "DD-r²SCAN": 2.22, "HISS": 2.47, "r²SCAN": 0.97}, "emitted_light_eV": {"HSE06": 2.93, "DD-r²SCAN": 3.32, "HISS": 3.57, "r²SCAN": 2.09}, "its_width_at_0_K_eV": {"HSE06": 0.52, "DD-r²SCAN": 0.52, "HISS": 0.53, "r²SCAN": 0.5}, "absorbed_light_that_frees_the_carrier_eV": {"HSE06": 5.28, "DD-r²SCAN": 5.79, "HISS": 6.12, "r²SCAN": 4.33}, "doubts_on_the_cross_section": "In HSE06 the capture releases over three times its relaxation energy, where one vibration gives far too little, and other routes usually take over.", "direct_multiphonon_cross_section_at_300_K_cm²": {"HSE06": "under 1e-24", "DD-r²SCAN": "under 1e-24", "HISS": "under 1e-24", "r²SCAN": "under 1e-24"}, "in_HSE06": {"coupling_eV_per_u½Å": 0.0044, "coupling_taken_at": "Au_i(+1)", "Sommerfeld_factor_at_300_K": 1.0}}, "agreement_between_methods": {"the_level_lies": {"in the gap's upper half": "HSE06, DD-r²SCAN, HISS and r²SCAN"}, "the_lower_barrier_on_the_curves_is": {"the electron's": "HSE06, DD-r²SCAN, HISS and r²SCAN"}, "the_electron's_capture_is": {"inverted": "HSE06, DD-r²SCAN, HISS and r²SCAN"}, "the_hole's_capture_is": {"inverted": "HSE06, DD-r²SCAN, HISS and r²SCAN"}, "range_of_λ_among_the_hybrids_as_percent_of_its_mean": 9}, "atoms_in_HSE06": {"orbital_that_takes_the_carrier": "By Löwdin's projections at x = 0.5 and one k-point, which can make like atoms differ, it has 28% on Au1 (mostly s), 13% on O1 (mostly p), 10% on Hf2 (mostly d), 7% on O2 (mostly p), 7% on Hf3 (mostly d) and 5% on O3 (mostly p), and 2% on the half of the atoms that is furthest from the defect.", "bonds_and_near_distances_that_change_most_Å_from_+1_to_0": ["O1–Au1 2.062 → 2.265", "O2–Au1 2.165 → 2.347", "O2–Hf5 2.156 → 2.065", "Hf1–Au1 2.655 → 2.583", "O8–Hf3 2.165 → 2.231", "O2–Hf4 2.276 → 2.216"], "columns": "atom | place at x = 0, in Å from the defect's middle | move to x = 1, in Å | moments at x = 0 and 1, in μB | Bader charges likewise", "nearest_atoms": ["Au1 | 0.00 0.00 0.00 | -0.07 0.03 0.02 | 0.00 0.27 | 0.32 -0.12", "O2 | 1.77 0.97 -0.80 | 0.13 0.03 -0.02 | 0.00 0.07 | -1.33 -1.36", "O3 | -1.28 1.74 0.33 | -0.03 0.04 0.02 | 0.00 0.07 | -1.28 -1.27", "O4 | 1.33 1.15 1.87 | 0.01 0.00 0.00 | 0.00 0.02 | -1.40 -1.40", "O5 | -0.60 0.61 -2.44 | 0.00 0.04 -0.06 | 0.00 0.03 | -1.35 -1.35", "O6 | -0.02 -2.08 -1.54 | 0.02 -0.06 -0.06 | 0.00 0.05 | -1.34 -1.35", "Hf1 | -2.47 -0.07 0.98 | 0.01 -0.05 0.01 | 0.00 0.02 | 2.71 2.68", "Hf2 | 1.17 -0.54 -2.33 | -0.03 0.03 0.06 | 0.00 0.08 | 2.72 2.69", "Hf3 | 0.69 -2.72 0.40 | -0.04 0.07 -0.01 | 0.00 0.06 | 2.75 2.71", "Hf4 | 2.90 -0.06 0.89 | -0.01 0.01 -0.03 | 0.00 0.02 | 2.76 2.76", "Hf5 | 3.33 2.11 -1.74 | 0.03 0.01 -0.01 | 0.00 0.01 | 2.78 2.77", "O7 | -0.99 -1.95 3.84 | -0.03 0.03 0.08 | 0.00 0.01 | -1.34 -1.34", "O8 | 1.75 -4.22 -0.75 | 0.00 0.00 0.00 | 0.00 0.00 | -1.40 -1.40"]}, "curves_in_HSE06": {"columns": "x | Q in u½Å | the cell's energy in eV above its own minimum, of Au_i(+1) | of Au_i(0). Brackets mark a point that the curve leaves out, as one charge's electrons are changing their state there or before it, and a dash one that wasn't obtained.", "points": ["-1.48 | -4.11 | 2.633 | –", "-1.12 | -3.12 | 1.425 | –", "-0.76 | -2.11 | 0.620 | –", "-0.39 | -1.08 | 0.153 | (1.631)", "0.00 | 0.00 | 0.000 | 0.898", "0.25 | 0.69 | 0.059 | 0.506", "0.50 | 1.39 | 0.230 | 0.224", "0.75 | 2.08 | 0.506 | 0.056", "1.00 | 2.78 | 0.880 | 0.000", "1.40 | 3.88 | 1.664 | 0.136", "1.84 | 5.09 | 2.777 | 0.594", "2.29 | 6.35 | 4.185 | 1.394", "2.77 | 7.69 | 5.941 | 2.595"]}, "host_crystal": {"primitive_cell_Å": ["5.1136 0.0000 -0.0068", "0.0000 5.1816 0.0000", "-0.8647 0.0000 5.2237"], "supercell_matrix": [[-1, 2, -1], [1, 2, 1], [2, -1, -1]], "nearest_image_Å": 12.4, "means_over_directions_in_r²SCAN": {"optical_permittivity": 4.55, "static_permittivity": 17.6, "mean_longitudinal_optical_phonon_meV": 83}, "masses_of_one_band_and_valley_in_HSE06": {"electron": {"density_of_states": 1.6, "harmonic_mean": 1.3}, "hole": {"density_of_states": 3.1, "harmonic_mean": 2.7}}}, "notes_on_the_results": {"notes_with_values_in_HSE06_unless_they_name_another_method": ["Au_i(0) is never the lowest charge (a negative U), by at least 0.26 eV: +1 and -1 are equal at 3.84 eV from the valence band's edge."]}, "run_times": ["HSE06 relaxation and search for lower electronic states in our DFT code, 3 runs (145 atoms): 30 to 32 s each on one H100.", "HSE06 in our DFT code: both charges' relaxations, the points of both curves, and the searches for lower electronic states (145 atoms): 208 s on one H100.", "HSE06 relaxation of the perfect supercell, and band edges in the primitive cell, in our DFT code (144 atoms): 19 s on one H200.", "HSE06 electron–phonon couplings with the band edges in our DFT code (145 atoms): 163 s on one H100.", "DD-r²SCAN in our DFT code: both charges' relaxations, the points of both curves, and the searches for lower electronic states (145 atoms): 272 s on one H100.", "DD-r²SCAN relaxation of the perfect supercell, and band edges in the primitive cell, in our DFT code (144 atoms): 17 s on one H200.", "HISS in our DFT code: both charges' relaxations, the points of both curves, and the searches for lower electronic states (145 atoms): 277 s on one H100.", "HISS relaxation of the perfect supercell, and band edges in the primitive cell, in our DFT code (144 atoms): 49 s on one H200.", "r²SCAN in our DFT code: both charges' relaxations, the points of both curves, and the searches for lower electronic states (145 atoms): 1,678 s on 32 vCPUs (AMD EPYC 9755).", "r²SCAN relaxation of the perfect supercell, and band edges in the primitive cell, in our DFT code (144 atoms): 20 s on 32 vCPUs (AMD EPYC)."]}